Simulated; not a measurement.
{"formula": "Mg3PN", "space_group": "P2_1/m", "property": "refractive index and optical absorption", "method": {"name": "r²SCAN by independent particles, moved to HSE06's gap, without excitons, local fields, phonons or spin–orbit coupling", "program": "dft", "known_error": "In our tests on 54 crystals with direct gaps over 1.2 eV, it missed the refractive index measured below the gap by 3% on average, while Abbe numbers were about a quarter too high, and absorption near the edge was often only half the measured."}, "notes": ["The onsets share the error of HSE06's gap. In our tests on 150 semiconductors to which it gave 1 to 4 eV, HSE06 missed the measured gap by 0.3 eV on average, and was up to about 1 eV too narrow in ionic ones.", "The remaining notes are on the crystal's structure and ground state.", "The gap in r²SCAN is typically 20 to 30% too narrow, by our tests."], "caution": "The crystal's structure or ground state is in some doubt; see the notes after the results.", "structure": {"cell": {"a": 6.432, "b": 4.092, "c": 7.117, "beta": 108.15}, "sites": [["Mg", "2e", 0.044, 0.25, 0.13], ["Mg", "2e", 0.3122, 0.25, 0.8415], ["Mg", "2e", 0.6883, 0.25, 0.6272], ["P", "2e", 0.4977, 0.25, 0.2524], ["N", "2e", 0.9938, 0.25, 0.8224]], "relaxed_in": "r²SCAN", "starting_structure": "a calculated one from the Alexandria database"}, "values": {"refractive_index_at_long_wavelengths": 2.41, "electronic_permittivity": 5.79, "refractive_index_at_589_nm": 2.61, "refractive_index_at_589_nm_by_polarisation": {"nearly perpendicular to the bc plane": 2.54, "along b": 2.63, "at 5° from c": 2.65}, "birefringence_at_long_wavelengths": 0.086, "birefringence_at_589_nm": 0.103, "abbe_number": null, "onset_of_direct_absorption_at_1_per_μm_eV": 2.46, "onset_above_band_gap_eV": 0.12, "onset_of_direct_absorption_at_10_per_μm_eV": 3.51, "direct_absorption_at_589_nm_per_μm": 0, "efficiency_of_an_ideal_solar_cell_0.5_μm_thick_by_direct_absorption_percent": 12.4}, "ground_state": {"method": "r²SCAN", "program": "dft", "energy_above_hull_meV_per_atom": 77, "magnetic_order": "none"}, "notes_on_the_results": {"notes": ["Every transition is moved up by 0.31 eV, which makes the least direct gap 2.34 eV, as in HSE06. That is also its band gap.", "The transition across r²SCAN's least direct gap, at Γ, is allowed: its Kane energy 2|p|²/m is 2.68 eV, as a mean over polarisations. That is summed over the 2 transitions within about 0.03 eV of the lowest.", "Some polarisation reaches 1 per μm at 2.38 eV, and at 2.74 eV all of them do, a spread of 0.36 eV. The first polarisation lies at 33° from c and the last at 33° from a, 73° apart.", "Up to 9 eV, the mean ε₂, smoothed by 0.1 eV, has a peak of 12 at 4.9 eV.", "The mean index rises by 0.1914 from 656 to 486 nm, for an Abbe number of 8.4, which doesn't count, since the crystal absorbs at or near those wavelengths.", "Sunlight (AM1.5G) offers 8.4 mA/cm² above the band gap of 2.34 eV, of which a film 500 nm thick on a mirror, with no reflection at its front, absorbs 6.6. With only the radiative loss of a perfect absorber with that gap, a film's efficiency would be 12.4%.", "The remaining notes are on the crystal's structure and ground state.", "The crystal lies 77 meV per atom above another structure of this formula, one built by analogy with a form of Ca₃AsN, in space group Pnma."]}, "run_times": {"this_property": ["HSE06 single point with band energies (10 atoms, 54 k-points, bands at 5 k-points): 16 s on 16 vCPUs (Intel Xeon).", "r²SCAN single point with independent-particle optics (10 atoms, 100 k-points, 50-point k-mesh for the optics, 76 bands, k·p interpolation between the k-points): 56 s on 4 vCPUs (Intel Xeon).", "r²SCAN single point with independent-particle optics (10 atoms, 100 k-points, 1 k-point for the optics, 16 empty bands): 17 s on 4 vCPUs (Intel Xeon).", "Together these used 9.1 vCPU-minutes."]}}